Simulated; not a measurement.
{"case": "Sb in place of Ge at the interface of NiGe(010) on Ge(001)", "method": "The results below are calculated by density functional theory, and not measured. Each follows the name of its functional. The learned potential PET-MAD relaxed 217 starting structures. From its lowest and displacements of the best, r²SCAN in our DFT code (PAW, 500 eV, Gaussian smearing of 0.1 eV) relaxed 30 to 0.02 eV/Å on a shifted 3×3 k-mesh, and gave the listed sites' values on 5×5. The slab has a dipole correction. Its two ends are held, at the distance that PET-MAD's relaxation or else the clean cell gave, unless r²SCAN's stress across it was over 0.3 GPa and so reset that. HSE06, also in our DFT code, ran on the whole cell at r²SCAN's structures. Its value is its difference from r²SCAN on 2×2, added to r²SCAN's. Taking that on 2×2 with another shift instead moves the energies and shifts that are given by up to 0.05 eV. For 5 of HSE06's sites our DFT code warned that a state with a gap or unpaired electrons might lie lower, which wasn't pursued. Band edges are the bulk crystal's in the same functional, placed in the cell by the potential at its atoms. For the lower density, only each region's lowest site, and any undistorted rival of a distorted one, were relaxed again by r²SCAN in a wider cell, with spin where they had it and values on 3×3. The meshes leave a change of under about 0.03 eV between the densities unresolved. A site has spin only where a moment is given. Nothing has spin–orbit coupling.", "check_against_measurements": "This method failed its check against measurements: r²SCAN missed 14 segregation and partition energies at silicides and germanides by 0.46 eV (root mean square), against 0.28 eV for guessing zero, though nearly all of those rest on one study each and about half weren't at equilibrium. Its shifts at the lowest site missed 22 measured changes in the effective barrier, mostly at unknown densities of dopant, by 0.26 eV, against 0.29 eV for guessing no change, and had the right sign for only 11 of the 15 that were 0.1 eV or more. No measurement tested the segregation energy from the semiconductor's interior, which site is lowest, the barriers themselves, or any value in HSE06 or at the lower density.", "numerical_checks": "In 24 cases at contacts, r²SCAN single points in VASP came within 0.08 eV of our DFT code's for one segregation energy each and any shift, and a finer k-mesh moved those by up to 0.04 eV. A longer search found no lower site for that energy but for a form of Se in Si that only a dense sheet can take. A slab thinner by a fifth moved four dopants' energies at one contact by up to 0.07 eV from the semiconductor's interior and 0.13 eV from the metal's.", "limits": "This is one ordered interface at 0 K, with one dopant atom in each cell. It has no steps, dislocations, vacancies, clusters or second phases, which can dominate a real sample, and nothing tests whether so much of the dopant would dissolve.", "interface": "Calculated figures here are r²SCAN's, unless another method is named. NiGe (MnP type, space group Pnma, with a = 5.31, b = 3.45 and c = 5.80 Å before straining) is laid with its (010) face on Ge(001), and its [0 0 1] direction along the semiconductor's [1 0 0]. The semiconductor has r²SCAN's own lattice, and the contact is strained to fit it, by −2.2% along that direction and +6.9% across it. This orientation was picked because it fits a small cell, and needn't be the one in which a real film grows. The Ge ends in a plane of 4 Ge. The next plane has 2 Ge, and the one over it 4 Ni and 4 Ge. At the interface, 2 Ge lie off the contact's own sites, and are counted with it. The bonds from the semiconductor to the contact, up to 1.2 times the sum of the covalent radii, are 6 Ge–Ni of 2.45 to 2.54 Å and 4 Ge–Ge of 2.48 to 2.53 Å. The slab has 30 Å of the semiconductor under 16 Å of the contact. The contact's far face is held on the strained crystal's sites, and is bare. Hydrogen closes every bond of the semiconductor's far face. The learned potential PET-MAD searched over where each crystal ends and how the two lie, with single atoms of Ni and Ge added or removed, and r²SCAN relaxed 10 of its lowest structures. The lowest of those was taken. Short anneals with that potential then found no lower arrangement of the same atoms. The search may have missed a lower structure, and kept only abrupt ones, so any mixing or further reaction of the two crystals is left out. The structure wasn't compared with a measured one.", "definitions": "The segregation energy is that of the cell with Sb on the lowest site found at the interface, less that with it on the lowest found in one side's interior, both in place of Ge. It is negative where the dopant prefers the interface, which reaches from about 3.9 Å under the boundary to 4.3 Å over it. The boundary is the height at which Ge, below, meets NiGe. The energies in sites count from that lowest site at the interface. Every cell is neutral and has one dopant, so in an interior too the dopants form a sheet. Its carriers can pass to the other side, 1 to 2 nm away, so that reference isn't a bulk crystal's at a set Fermi level. The shift is the doped cell's barrier for electrons less the clean cell's, from the electrostatic potential at the deep atoms of each side, so that it includes any band bending in the first 1 to 2 nm. The barrier for holes changes by as much the other way. A barrier lies between the Fermi level and a band edge of bulk Ge, and is negative where the Fermi level is in that band. Sb was also tried in place of Ni or as an interstitial, with DFT only where the potential put that near the lowest. Sites that replace different atoms are compared at the chemical potentials that the crystals Ge and NiGe set.", "warnings": ["HSE06 had a coarse k-mesh here, on which other contacts' shifts were up to about 0.1 eV off.", "Some of these results are doubtful; see the notes after them."], "dopant_density_in_1e14_per_cm2": 1.55, "segregation_energy_eV": {"from the interior of Ge": {"r2SCAN": -0.93, "HSE06": -0.99}, "from the interior of NiGe": {"r2SCAN": -0.42, "HSE06": -0.4}}, "electron_barrier_shift_eV": {"r2SCAN": -0.15, "HSE06": -0.17}, "lowest_site_at_the_interface": {"relaxed_in": "r2SCAN", "place": "the first atomic layer of Ge", "sort": "in place of Ge", "height_over_the_boundary_A": -0.4, "neighbours": "1 Ni at 2.61 Å and 3 Ge at 2.64 to 2.67 Å", "replaces_atom": 78}, "partition_energy_eV": {"inside NiGe less inside Ge": {"r2SCAN": -0.51, "HSE06": -0.58}}, "barriers_eV": {"r2SCAN": {"clean": {"for electrons": 0.35, "for holes": 0.01}, "doped": {"for electrons": 0.2, "for holes": 0.16}}, "HSE06": {"clean": {"for electrons": 0.64, "for holes": 0.11}, "doped": {"for electrons": 0.47, "for holes": 0.28}}}, "at_a_lower_density_in_r2SCAN": {"dopant_density_in_1e14_per_cm2": 0.78, "segregation_energy_eV": {"from the interior of Ge": -0.74, "from the interior of NiGe": -0.47}, "electron_barrier_shift_eV": -0.06, "neighbours_at_the_interface": "1 Ni at 2.61 Å and 3 Ge at 2.66 to 2.67 Å"}, "sites": [{"relaxed_in": "r2SCAN", "place": "the interior of Ge", "sort": "in place of Ge", "height_over_the_boundary_A": -16.0, "neighbours": "4 Ge at 2.64 Å", "replaces_atom": 40, "counts_as_the_interface": false, "energy_eV": {"r2SCAN": 0.93, "HSE06": 0.99}, "raises_the_upper_ends_levels_against_the_lowers_by_eV": {"r2SCAN": 0.75}}, {"relaxed_in": "r2SCAN", "place": "the seventh atomic layer of Ge", "sort": "in place of Ge", "height_over_the_boundary_A": -8.9, "neighbours": "4 Ge at 2.63 to 2.64 Å", "replaces_atom": 54, "counts_as_the_interface": false, "energy_eV": {"r2SCAN": 0.71}, "raises_the_upper_ends_levels_against_the_lowers_by_eV": {"r2SCAN": 0.68}}, {"relaxed_in": "r2SCAN", "place": "the third atomic layer of Ge", "sort": "in place of Ge", "height_over_the_boundary_A": -3.2, "neighbours": "4 Ge at 2.62 to 2.67 Å", "replaces_atom": 82, "counts_as_the_interface": true, "energy_eV": {"r2SCAN": 0.29, "HSE06": 0.26}, "electron_barrier_shift_eV": {"r2SCAN": -0.38, "HSE06": -0.44}}, {"relaxed_in": "r2SCAN", "place": "the second atomic layer of Ge", "sort": "in place of Ge", "height_over_the_boundary_A": -1.9, "neighbours": "4 Ge at 2.62 to 2.71 Å", "replaces_atom": 83, "counts_as_the_interface": true, "energy_eV": {"r2SCAN": 0.15}, "electron_barrier_shift_eV": {"r2SCAN": -0.24}}, {"relaxed_in": "r2SCAN", "place": "the second atomic layer of Ge", "sort": "in place of Ge", "height_over_the_boundary_A": -1.8, "neighbours": "4 Ge at 2.63 to 2.72 Å", "replaces_atom": 77, "counts_as_the_interface": true, "energy_eV": {"r2SCAN": 0.12, "HSE06": 0.12}, "electron_barrier_shift_eV": {"r2SCAN": -0.24, "HSE06": -0.28}}, {"relaxed_in": "r2SCAN", "place": "the first atomic layer of Ge", "sort": "in place of Ge", "height_over_the_boundary_A": -0.4, "neighbours": "2 Ni at 2.59 to 2.70 Å and 3 Ge at 2.61 to 2.70 Å", "replaces_atom": 84, "counts_as_the_interface": true, "energy_eV": {"r2SCAN": 0.15}, "electron_barrier_shift_eV": {"r2SCAN": -0.14}}, {"relaxed_in": "r2SCAN", "place": "the first atomic layer of Ge", "sort": "in place of Ge", "height_over_the_boundary_A": -0.4, "neighbours": "1 Ni at 2.61 Å and 3 Ge at 2.64 to 2.67 Å", "replaces_atom": 78, "counts_as_the_interface": true, "energy_eV": {"r2SCAN": 0.0, "HSE06": 0.0}, "electron_barrier_shift_eV": {"r2SCAN": -0.15, "HSE06": -0.17}}, {"relaxed_in": "r2SCAN", "place": "the interior of NiGe", "sort": "in place of Ge", "height_over_the_boundary_A": 8.4, "neighbours": "6 Ni at 2.46 to 2.58 Å", "replaces_atom": 133, "counts_as_the_interface": false, "energy_eV": {"r2SCAN": 0.42, "HSE06": 0.4}}], "change_in_an_electrons_potential_energy": {"about": "In r²SCAN, with the dopant on that lowest site: the median over the other atoms in slices of 4 Å, against the deep atoms of Ge.", "height_over_the_boundary_A": [-29, -26, -22, -17, -14, -10, -6, -2, 2, 6, 10, 14, 17], "eV": [0.0, 0.0, 0.0, 0.0, 0.0, -0.01, -0.02, -0.02, 0.13, 0.14, 0.15, 0.15, 0.15]}, "structures": {"about": "Cartesian positions in Å, both relaxed in r²SCAN. The doped one has the lowest site at the interface, and began from PET-MAD's relaxed structure. Atoms count from 1.", "cell": [[8.0261, 0.0, 0.0], [0.0, 8.0261, 0.0], [0.0, 0.0, 61.1142]], "boundary_z": 37.95, "held_atoms": [1, 2, 8, 9, 15, 16, 22, 23, 29, 30, 31, 32, 33, 34, 35, 36, 144, 145, 148, 149, 151, 152, 153, 154, 168, 169, 172, 173, 175, 176, 177, 178], "clean": ["Ge 3.985 5.715 7.808", "Ge 5.991 2.055 9.137", "Ge 5.990 4.057 10.553", "Ge 7.996 8.018 11.969", "Ge 7.996 1.998 13.388", "Ge 1.976 6.015 14.808", "Ge 1.975 8.021 16.228", "Ge 3.984 1.701 7.810", "Ge 5.990 6.068 9.138", "Ge 5.990 0.044 10.553", "Ge 7.996 4.005 11.969", "Ge 7.996 6.011 13.388", "Ge 1.976 2.002 14.808", "Ge 1.975 4.008 16.229", "Ge 7.997 5.714 7.810", "Ge 1.977 2.055 9.137", "Ge 1.977 4.057 10.553", "Ge 3.983 8.018 11.969", "Ge 3.983 1.998 13.388", "Ge 5.989 6.015 14.808", "Ge 5.988 8.021 16.229", "Ge 7.997 1.702 7.808", "Ge 1.979 6.068 9.137", "Ge 1.977 0.044 10.552", "Ge 3.983 4.005 11.969", "Ge 3.983 6.011 13.388", "Ge 5.989 2.002 14.808", "Ge 5.988 4.008 16.228", "H 3.984 4.208 7.546", "H 3.985 6.365 6.424", "H 3.985 2.345 6.423", "H 3.983 0.193 7.555", "H 7.997 6.357 6.423", "H 7.998 4.206 7.557", "H 7.997 2.353 6.425", "H 7.997 0.195 7.545", "Ge 3.982 4.007 17.649", "Ge 3.981 6.013 19.071", "Ge 5.987 1.998 20.492", "Ge 5.987 4.005 21.912", "Ge 7.994 8.017 23.334", "Ge 7.992 1.996 24.757", "Ge 1.972 6.005 26.178", "Ge 1.973 8.015 27.591", "Ge 3.988 4.002 29.017", "Ge 3.981 8.020 17.650", "Ge 3.981 2.000 19.071", "Ge 5.987 6.012 20.492", "Ge 5.986 8.018 21.915", "Ge 7.991 4.004 23.335", "Ge 7.992 6.010 24.756", "Ge 1.973 2.000 26.177", "Ge 1.970 4.002 27.607", "Ge 3.969 8.012 29.023", "Ge 7.994 4.007 17.650", "Ge 7.994 6.013 19.071", "Ge 1.974 1.999 20.492", "Ge 1.973 4.005 21.915", "Ge 3.978 8.017 23.335", "Ge 3.979 1.997 24.756", "Ge 5.986 6.013 26.178", "Ge 5.983 8.015 27.607", "Ge 7.982 3.999 29.023", "Ge 7.995 8.020 17.649", "Ge 7.994 2.000 19.071", "Ge 1.974 6.011 20.492", "Ge 1.974 8.018 21.912", "Ge 3.981 4.004 23.334", "Ge 3.979 6.009 24.757", "Ge 5.985 1.992 26.178", "Ge 5.986 4.002 27.591", "Ge 8.001 8.015 29.017", "Ge 3.977 6.003 30.444", "Ge 5.981 1.965 31.864", "Ge 5.987 4.000 33.226", "Ge 0.027 -0.008 34.689", "Ge 7.961 1.966 36.166", "Ge 1.948 5.581 37.628", "Ge 3.978 1.997 30.438", "Ge 5.988 6.033 31.862", "Ge 5.971 8.010 33.342", "Ge 7.919 3.984 34.728", "Ge 8.013 6.022 36.116", "Ge 2.004 2.338 37.580", "Ni 1.621 3.924 39.402", "Ni 3.011 1.467 39.757", "Ge 3.442 7.171 39.843", "Ge 3.871 3.699 39.835", "Ni 1.663 7.897 41.412", "Ni 1.603 3.942 43.043", "Ni 3.154 1.412 42.972", "Ni 3.164 5.394 41.358", "Ge 0.844 5.525 41.235", "Ge 3.316 7.098 43.036", "Ge 3.941 3.741 43.020", "Ge 1.482 2.252 41.350", "Ni 1.658 7.904 44.644", "Ni 3.160 5.394 44.689", "Ge 0.808 5.582 44.674", "Ge 1.494 2.205 44.670", "Ge 5.664 3.999 38.279", "Ge 7.990 1.990 30.444", "Ge 1.968 5.978 31.864", "Ge 1.974 8.013 33.226", "Ge 4.040 4.005 34.689", "Ge 3.948 5.979 36.166", "Ge 5.961 1.568 37.628", "Ge 7.991 6.010 30.438", "Ge 1.975 2.020 31.862", "Ge 1.958 3.997 33.342", "Ge 3.906 7.997 34.728", "Ge 4.000 2.009 36.116", "Ge 6.017 6.352 37.580", "Ni 5.634 7.937 39.402", "Ni 7.024 5.480 39.757", "Ge 7.455 3.158 39.843", "Ge 7.885 7.712 39.835", "Ni 5.676 3.884 41.412", "Ni 5.616 7.955 43.043", "Ni 7.167 5.425 42.972", "Ni 7.177 1.381 41.358", "Ge 4.857 1.512 41.235", "Ge 7.329 3.085 43.036", "Ge 7.954 7.754 43.020", "Ge 5.495 6.265 41.350", "Ni 5.671 3.891 44.644", "Ni 7.173 1.381 44.689", "Ge 4.821 1.569 44.674", "Ge 5.507 6.218 44.670", "Ge 1.651 8.012 38.279", "Ni 5.644 7.931 46.319", "Ni 7.140 5.427 46.346", "Ge 7.312 3.100 46.333", "Ge 7.992 7.752 46.331", "Ni 5.672 3.890 48.016", "Ni 5.629 7.937 49.647", "Ni 7.141 5.429 49.650", "Ni 7.174 1.380 47.969", "Ge 4.839 1.558 47.992", "Ge 7.332 3.082 49.636", "Ge 7.960 7.753 49.637", "Ge 5.490 6.231 47.989", "Ni 5.668 3.887 51.264", "Ni 5.629 7.942 52.956", "Ni 7.132 5.433 52.956", "Ni 7.174 1.377 51.282", "Ge 4.840 1.564 51.323", "Ge 7.310 3.095 52.956", "Ge 7.966 7.765 52.956", "Ge 5.484 6.222 51.320", "Ni 5.661 3.897 54.614", "Ni 7.165 1.387 54.614", "Ge 4.827 1.565 54.614", "Ge 5.484 6.234 54.614", "Ni 1.631 3.918 46.319", "Ni 3.127 1.414 46.346", "Ge 3.299 7.114 46.333", "Ge 3.979 3.739 46.331", "Ni 1.659 7.903 48.016", "Ni 1.616 3.924 49.647", "Ni 3.128 1.416 49.650", "Ni 3.161 5.393 47.969", "Ge 0.826 5.571 47.992", "Ge 3.319 7.095 49.636", "Ge 3.947 3.740 49.637", "Ge 1.477 2.218 47.989", "Ni 1.655 7.900 51.264", "Ni 1.616 3.929 52.956", "Ni 3.119 1.419 52.956", "Ni 3.161 5.390 51.282", "Ge 0.827 5.577 51.323", "Ge 3.296 7.108 52.956", "Ge 3.953 3.752 52.956", "Ge 1.471 2.209 51.320", "Ni 1.648 7.910 54.614", "Ni 3.151 5.400 54.614", "Ge 0.814 5.578 54.614", "Ge 1.470 2.221 54.614"], "doped": ["Ge 3.985 5.715 7.662", "Ge 5.991 2.055 8.991", "Ge 5.989 4.057 10.407", "Ge 7.996 8.021 11.824", "Ge 7.994 2.002 13.243", "Ge 1.974 6.020 14.664", "Ge 1.973 8.027 16.085", "Ge 3.984 1.701 7.664", "Ge 5.990 6.068 8.992", "Ge 5.989 0.045 10.407", "Ge 7.996 4.008 11.824", "Ge 7.994 6.015 13.243", "Ge 1.974 2.007 14.664", "Ge 1.973 4.014 16.085", "Ge 7.998 5.714 7.664", "Ge 1.977 2.055 8.991", "Ge 1.976 4.057 10.407", "Ge 3.982 8.021 11.824", "Ge 3.981 2.002 13.244", "Ge 5.987 6.020 14.664", "Ge 5.986 8.027 16.086", "Ge 7.997 1.702 7.662", "Ge 1.979 6.068 8.991", "Ge 1.977 0.044 10.407", "Ge 3.982 4.008 11.824", "Ge 3.981 6.015 13.243", "Ge 5.988 2.007 14.664", "Ge 5.986 4.014 16.085", "H 3.984 4.208 7.400", "H 3.985 6.365 6.278", "H 3.985 2.345 6.277", "H 3.983 0.193 7.409", "H 7.997 6.357 6.277", "H 7.998 4.206 7.411", "H 7.997 2.353 6.279", "H 7.998 0.195 7.399", "Ge 3.979 4.014 17.507", "Ge 3.978 6.020 18.929", "Ge 5.984 2.007 20.349", "Ge 5.983 4.014 21.770", "Ge 7.990 8.028 23.194", "Ge 7.987 2.007 24.618", "Ge 1.968 6.017 26.033", "Ge 1.968 8.024 27.449", "Ge 3.979 4.018 28.880", "Ge 3.979 8.027 17.507", "Ge 3.978 2.007 18.928", "Ge 5.984 6.021 20.350", "Ge 5.983 8.028 21.772", "Ge 7.987 4.013 23.194", "Ge 7.986 6.021 24.614", "Ge 1.969 2.011 26.039", "Ge 1.966 4.017 27.464", "Ge 3.960 8.023 28.885", "Ge 7.992 4.014 17.507", "Ge 7.991 6.020 18.929", "Ge 1.971 2.008 20.350", "Ge 1.970 4.014 21.774", "Ge 3.975 8.028 23.194", "Ge 3.975 2.008 24.617", "Ge 5.981 6.025 26.039", "Ge 5.978 8.026 27.471", "Ge 7.980 4.016 28.882", "Ge 7.993 8.027 17.507", "Ge 7.991 2.007 18.928", "Ge 1.971 6.020 20.351", "Ge 1.970 8.028 21.771", "Ge 3.978 4.014 23.193", "Ge 3.976 6.021 24.614", "Ge 5.980 2.004 26.041", "Ge 5.981 4.015 27.454", "Ge 7.998 8.025 28.879", "Ge 3.971 6.018 30.313", "Ge 5.976 1.981 31.701", "Ge 5.979 3.999 33.081", "Ge 0.012 0.048 34.562", "Ge 7.955 1.990 36.089", "Sb 1.948 5.595 37.513", "Ge 3.964 2.010 30.295", "Ge 5.983 6.046 31.733", "Ge 5.972 8.044 33.191", "Ge 7.901 3.973 34.593", "Ge 7.877 6.046 35.926", "Ge 2.014 2.340 37.499", "Ni 1.635 3.840 39.424", "Ni 3.024 1.459 39.719", "Ge 3.469 7.177 39.835", "Ge 3.903 3.689 39.830", "Ni 1.666 7.879 41.393", "Ni 1.607 3.934 43.025", "Ni 3.156 1.405 42.962", "Ni 3.161 5.391 41.330", "Ge 0.838 5.502 41.217", "Ge 3.316 7.086 43.025", "Ge 3.940 3.738 43.006", "Ge 1.486 2.228 41.343", "Ni 1.658 7.900 44.629", "Ni 3.163 5.387 44.683", "Ge 0.814 5.572 44.665", "Ge 1.496 2.206 44.660", "Ge 5.664 3.998 38.233", "Ge 7.992 2.006 30.298", "Ge 1.962 5.994 31.737", "Ge 1.966 8.030 33.101", "Ge 4.041 3.991 34.559", "Ge 4.083 6.017 35.965", "Ge 5.962 1.579 37.569", "Ge 7.986 6.023 30.306", "Ge 1.967 2.036 31.732", "Ge 1.951 4.014 33.219", "Ge 3.916 8.054 34.582", "Ge 4.018 2.022 36.035", "Ge 6.011 6.357 37.546", "Ni 5.630 7.948 39.333", "Ni 7.016 5.472 39.725", "Ge 7.451 3.148 39.818", "Ge 7.862 7.695 39.843", "Ni 5.687 3.879 41.405", "Ni 5.616 7.953 43.025", "Ni 7.173 5.418 42.964", "Ni 7.178 1.381 41.340", "Ge 4.860 1.503 41.221", "Ge 7.336 3.074 43.028", "Ge 7.951 7.750 43.011", "Ge 5.500 6.256 41.341", "Ni 5.671 3.889 44.625", "Ni 7.175 1.374 44.687", "Ge 4.827 1.560 44.665", "Ge 5.509 6.220 44.660", "Ge 1.606 8.093 38.301", "Ni 5.645 7.925 46.324", "Ni 7.141 5.424 46.334", "Ge 7.311 3.099 46.324", "Ge 7.995 7.748 46.325", "Ni 5.674 3.885 48.011", "Ni 5.630 7.936 49.635", "Ni 7.143 5.426 49.654", "Ni 7.175 1.378 47.961", "Ge 4.836 1.558 47.986", "Ge 7.332 3.078 49.633", "Ge 7.961 7.753 49.633", "Ge 5.494 6.223 47.986", "Ni 5.668 3.886 51.262", "Ni 5.629 7.942 52.956", "Ni 7.132 5.433 52.956", "Ni 7.175 1.376 51.279", "Ge 4.842 1.561 51.321", "Ge 7.310 3.095 52.956", "Ge 7.966 7.765 52.956", "Ge 5.484 6.225 51.317", "Ni 5.661 3.897 54.614", "Ni 7.165 1.387 54.614", "Ge 4.827 1.565 54.614", "Ge 5.484 6.234 54.614", "Ni 1.633 3.914 46.321", "Ni 3.128 1.411 46.332", "Ge 3.299 7.110 46.324", "Ge 3.983 3.736 46.323", "Ni 1.661 7.899 48.009", "Ni 1.616 3.923 49.636", "Ni 3.129 1.413 49.652", "Ni 3.162 5.391 47.962", "Ge 0.823 5.571 47.987", "Ge 3.319 7.092 49.633", "Ge 3.948 3.739 49.634", "Ge 1.481 2.211 47.985", "Ni 1.655 7.899 51.263", "Ni 1.616 3.929 52.956", "Ni 3.119 1.420 52.956", "Ni 3.161 5.389 51.280", "Ge 0.830 5.574 51.322", "Ge 3.297 7.108 52.956", "Ge 3.953 3.752 52.956", "Ge 1.472 2.211 51.318", "Ni 1.648 7.910 54.614", "Ni 3.152 5.400 54.614", "Ge 0.814 5.578 54.614", "Ge 1.471 2.221 54.614"]}, "notes_on_the_results": {"warnings": ["In r²SCAN the Fermi level of the clean cell lies at or past a band edge of Ge. Carriers then limit the shift, which depends on the method's gap and the slab's thickness.", "In r²SCAN a site about halfway to the interior of Ge differs from the like site there by −0.22 eV, so that reference depends on its depth or its neighbours.", "In r²SCAN the segregation energy from Ge changes by +0.19 eV at the lower density, so the main value isn't a lone dopant's."]}, "run_times": ["r²SCAN relaxation in our DFT code, 32 runs (178 to 179 atoms): 524 to 1,392 s each on 16 vCPUs (AMD EPYC).", "search of the dopant's sites with the learned potential PET-MAD (178 atoms): 596 s on 16 vCPUs (Intel Xeon).", "r²SCAN single point in our DFT code, 14 runs (2 to 178 atoms): 5 to 490 s each on 16 vCPUs (AMD EPYC).", "r²SCAN single point in our DFT code, 12 runs (178 atoms): 230 to 713 s each on 32 vCPUs (AMD EPYC).", "HSE06 single point in our DFT code, 12 runs (178 atoms): 330 to 532 s each on 32 vCPUs (AMD EPYC).", "r²SCAN relaxation in our DFT code, 5 runs (356 atoms): 485 to 1,232 s each on 32 vCPUs (AMD EPYC).", "r²SCAN single point in our DFT code, 4 runs (356 atoms): 412 to 569 s each on 60 vCPUs (AMD EPYC, Intel Xeon).", "r²SCAN band edges of a bulk crystal in our DFT code, 2 runs (2 atoms): 6 to 7 s each on 16 vCPUs (AMD EPYC).", "HSE06 band edges of a bulk crystal in our DFT code (2 atoms): 9 s on 16 vCPUs (AMD EPYC)."]}